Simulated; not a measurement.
{"formula": "KCu3S2", "space_group": "C2/m", "property": "relaxed structure and ground state", "method": {"name": "revPBE", "program": "dft", "in_general": "The crystal is relaxed with density functional theory in a plane-wave PAW code, using revPBE, a GGA functional, with spin. DFT starts from a learned potential's guess (PET-MAD or PET-OMat) where that lies near the starting structure, and from the starting structure too where the guess goes far. A few collinear magnetic orders are tried wherever a moment survives, and the relaxation keeps the starting symmetry unless such an order lowers it. All this is at 0 K, for perfectly ordered crystals, without zero-point energy, spin–orbit coupling, a Hubbard U or long-range dispersion forces."}, "values": {"volume_Å3_per_atom": 19.15, "density_g_per_cm3": 4.25, "formation_energy_eV_per_atom": -0.429, "band_gap_eV": 0.45, "least_direct_gap_eV": 0.54, "magnetic_order": "none"}, "structure": {"cell": {"a": 14.811, "b": 3.962, "c": 8.548, "beta": 113.62}, "sites": [["K", "4i", 0.1339, 0, 0.0427], ["Cu", "4i", 0.0686, 0, 0.4128], ["Cu", "4i", 0.3091, 0, 0.5889], ["Cu", "4i", 0.4058, 0, 0.3621], ["S", "4i", 0.1914, 0, 0.6912], ["S", "4i", 0.4769, 0, 0.7533]], "relaxed_in": "revPBE", "starting_structure": "a measured one from the Crystallography Open Database", "before_relaxation": {"space_group": "C2/m", "cell": {"a": 14.773, "b": 3.946, "c": 8.182, "beta": 113.5}, "sites": [["K", "4i", 0.1346, 0, 0.0433], ["Cu", "4i", 0.0606, 0, 0.4021], ["Cu", "4i", 0.3116, 0, 0.5735], ["Cu", "4i", 0.4036, 0, 0.3564], ["S", "4i", 0.1953, 0, 0.6847], ["S", "4i", 0.4796, 0, 0.7605]]}}, "measured": ["Measured at an unlisted temperature: a = 14.773 Å, b = 3.946 Å, c = 8.182 Å and β = 113.50° (Zeitschrift für Naturforschung B 32, 11, 1977; COD 7221193). The relaxed volume is 5.1% larger. In the measured cell, the relaxed fractional coordinates put every atom within 0.15 Å of its measured place."], "notes_on_the_results": {"notes": ["Relaxed KCu₃S₂: space group C2/m, 12 atoms in the primitive cell, 19.15 Å³ per atom, 4.25 g/cm³", "Neighbours: K has 7 S at 3.29 to 3.46 Å. Cu1 has 3 S (1 at 2.35 and 2 at 2.37 Å) and 7 Cu at 2.68 to 3.01 Å. Cu2 has 2 S at 2.24 and 2.31 Å (125° apart) and 5 Cu (2 at 2.68, 2 at 2.69 and 1 at 2.83 Å) [2 more S at 3.10 Å]. Cu3 has 3 S (1 at 2.32 and 2 at 2.38 Å) and 6 Cu at 2.68 to 3.01 Å [1 more S at 3.08 Å]. S1 has 4 Cu (1 at 2.24, 1 at 2.35 and 2 at 2.38 Å) and 3 K (2 at 3.33 and 1 at 3.44 Å). S2 has 4 Cu (1 at 2.31, 1 at 2.32 and 2 at 2.37 Å) and 4 K (2 at 3.29 and 2 at 3.46 Å) [SCu₄K₄ square antiprism]. The shortest K–Cu distance is 3.52 Å and K–K 3.73 Å.", "Formation energy: −0.429 eV per atom, from bcc K (space group Im-3m), fcc Cu (space group Fm-3m) and orthorhombic S₈ (space group Fddd).", "Magnetism: no moments survive from a start with parallel spins.", "Band gap (revPBE): 0.45 eV, indirect, from the zone-boundary point k = (1, 0, −0.5) to Γ. The least direct gap is 0.54 eV, at Γ. Here k is in the reciprocal axes of the conventional cell."]}, "run_times": {"this_calculation": ["revPBE single point, 3 runs (12 atoms): from 11 s (48 k-points, spin-polarised) to 25 s (192 k-points) on 4 vCPUs (AMD EPYC), summing to 53 s.", "revPBE relaxation (12 atoms, 96 k-points, 7 steps): 7 s on 16 vCPUs (AMD EPYC).", "revPBE single point with band energies (12 atoms, 108 k-points, bands at 179 k-points): 8 s on 16 vCPUs (AMD EPYC).", "revPBE single point with band energies (12 atoms, 108 k-points, bands at 21 k-points): 17 s on 4 vCPUs (AMD EPYC).", "Together these used 8.7 vCPU-minutes."]}}